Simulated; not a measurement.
{"formula": "NbI3", "space_group": "C2/m", "property": "refractive index and optical absorption", "method": {"name": "r²SCAN+rVV10 by independent particles, moved to HSE06's gap, without excitons, local fields, phonons or spin–orbit coupling", "program": "dft", "known_error": "We have no test on magnets, and in our tests on 54 other crystals with direct gaps over 1.2 eV, it missed the refractive index measured below the gap by 3% on average."}, "notes": ["Spin–orbit coupling, which is left out, may change the gap and this spectrum.", "The onsets share the error of HSE06's gap. In our one test on a magnet of a 4d or 5d metal HSE06's gap was about 2 eV wider than the measured one, and in 44 magnetic insulators of 3d metals it missed by 0.7 eV on average.", "The remaining notes are on the crystal's structure and ground state.", "Without a U, the gap in r²SCAN+rVV10 of a compound with moments on an open d shell can be several times too narrow.", "r²SCAN+rVV10 can choose the wrong magnetic order, or give one to a crystal that really has none."], "caution": "The crystal's structure or ground state is in some doubt; see the notes after the results.", "values": {"refractive_index_at_long_wavelengths": 2.74, "electronic_permittivity": 7.52, "refractive_index_at_589_nm": 2.86, "refractive_index_at_589_nm_by_polarisation": {"at 12° from c": 4.04, "at 30° from b": 2.29, "at 32° from a": 2.47}, "birefringence_at_long_wavelengths": 0.537, "birefringence_at_589_nm": 1.751, "abbe_number": null, "onset_of_direct_absorption_at_1_per_μm_eV": 1.11, "onset_above_band_gap_eV": 0.01, "onset_of_direct_absorption_at_10_per_μm_eV": 1.35, "direct_absorption_at_589_nm_per_μm": 47, "efficiency_of_an_ideal_solar_cell_0.5_μm_thick_by_direct_absorption_percent": 30.9}, "structure": {"cell": {"a": 7.213, "b": 12.468, "c": 6.467, "beta": 90.59}, "sites": [["Nb", "2a", 0, 0, 0], ["Nb", "2c", 0, 0, 0.5], ["I", "4i", 0.3247, 0, 0.2477], ["I", "8j", 0.1627, 0.1624, 0.7489]], "relaxed_in": "r²SCAN+rVV10", "starting_structure": "a calculated one from the Materials Project"}, "ground_state": {"method": "r²SCAN+rVV10", "program": "dft", "energy_above_hull_meV_per_atom": 39, "magnetic_order": "antiferromagnetic"}, "notes_on_the_results": {"notes": ["Every transition is moved up by 0.76 eV, which makes the least direct gap 1.10 eV, as in HSE06. That is also its band gap.", "The transition across r²SCAN+rVV10's least direct gap is weak: its Kane energy 2|p|²/m is 0.02 eV, as a mean over polarisations. Several states lie at each end, and the Kane energy is summed over those at one end. The first transition at that point whose mean Kane energy is 1 eV or more lies 0.95 eV higher.", "Some polarisation reaches 1 per μm at 1.10 eV, and at 1.19 eV all of them do, a spread of 0.09 eV. The first polarisation lies at 34° from c and the last at 37° from a, 78° apart.", "Up to 8 eV, the mean ε₂, smoothed, has 5 peaks, of which the lowest in energy and the most prominent are 4.9 at 1.4 eV, 8.1 at 2.1 eV, 6.1 at 5.9 eV and 5.4 at 7.1 eV.", "Light of 589 nm lies above the direct gap, so the index there is the real part of a complex one, which we haven't tested and which can change fast with the wavelength. The mean index doesn't rise from 656 nm to 486, where it is 3.14 and 2.41, so it has no Abbe number.", "Sunlight (AM1.5G) offers 44.2 mA/cm² above the band gap of 1.10 eV, of which a film 500 nm thick on a mirror, with no reflection at its front, absorbs 41.6. With only the radiative loss of a perfect absorber with that gap, a film's efficiency would be 30.9%. That is as uncertain as the absorption near the edge.", "The shift exceeds the gap that it corrects, so the strength of the absorption near the edge is uncertain. Where that absorption is strong, the index is uncertain too, even at long wavelengths. In a magnet one shift for all transitions is crude, and those within an ion's own shell, which colour many such crystals, are missing. Its magnetic order, with its orbitals, has less symmetry than the given structure, and so adds to any difference between polarisations. Domains, or warmth, would average that part out. Local fields would lower the index and the absorption most for light polarised perpendicular to its chains. If p, d or f levels of I form a band edge, spin–orbit coupling mixes them, which can brighten a weak or forbidden transition, though not one that parity forbids, and can shrink the spread between polarisations.", "The remaining notes are on the crystal's structure and ground state.", "In its magnetic order, a distortion strains the crystal by up to 0.3%, which is averaged out in the structure that is given."]}, "run_times": {"this_property": ["HSE06 single point with band energies (16 atoms, 18 k-points, bands at 7 k-points, spin-polarised): 1.7 min on 32 vCPUs (AMD EPYC).", "r²SCAN+rVV10 single point with independent-particle optics, 2 runs (16 atoms, 72 k-points, spin-polarised): 99 s (1 k-point for the optics, 42 empty bands) and 58 min (119 empty bands) on 16 vCPUs (AMD EPYC).", "Together these used 17 vCPU-hours."]}}